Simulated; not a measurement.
{"formula": "NiAgIn", "space_group": "Cmcm", "property": "electric field gradients and quadrupole couplings", "method": {"name": "r²SCAN", "program": "our DFT code", "known_error": "In our tests on 74 crystals, 83 quadrupole couplings of various elements lay typically 10% from the measured ones, and within 25% four times in five, though small ones can be far off."}, "notes": ["The gradients are for atoms at rest. Vzz is the tensor's principal value of largest size. A coupling is the size of eQVzz/h, for the isotope's tabulated quadrupole moment Q (Stone, IAEA, INDC(NDS)-0833, 2021).", "Spin–orbit coupling is left out, which can move the gradients at and beside In. In our tests it moved some heavy elements' by next to nothing, and Bi's in Bi₂Se₃ by over half.", "The gradient at Ni is less sure than the known error says. In our repeats of gradients over 0.3 × 10²¹ V/m² that passed our other checks, our DFT code's and VASP's sizes differed by over a quarter at 17 of 48 sites of Ni and 12 of 44 of Ir, against 4% of all others."], "caution": "Some of these results are doubtful; see the notes after them.", "values": {"sites": {"Ni": {"Vzz_1e21_V_per_m2": -0.83, "asymmetry": 0.14, "isotope": "61Ni", "quadrupole_coupling_size_MHz": 3.24, "highest_NQR_line_MHz": 1.63}, "Ag": {"Vzz_1e21_V_per_m2": -1.39, "asymmetry": 0.43}, "In": {"Vzz_1e21_V_per_m2": -6.11, "asymmetry": 0.39, "Vzz_axis": "along c", "isotope": "115In", "quadrupole_coupling_size_MHz": 114, "highest_NQR_line_MHz": 18.8}}}, "structure": {"cell": {"a": 3.048, "b": 14.361, "c": 4.393}, "sites": [["Ni", "4c", 0, 0.0607, 0.25], ["Ag", "4c", 0, 0.7195, 0.25], ["In", "4c", 0, 0.4103, 0.25]], "relaxed_in": "r²SCAN", "starting_structure": "a calculated one from the Alexandria database"}, "ground_state": {"method": "r²SCAN", "program": "our DFT code", "energy_above_hull_meV_per_atom": 105, "magnetic_order": "none"}, "notes_on_the_results": {"notes": ["By Löwdin's projections, In's p orbital along the axis of Vzz holds 0.91 electrons, and the two across it 0.82 each on average. These counts move charge from anions to cations, so they compare only between sites with like neighbours, and to about 0.03 electron. In our tests an imbalance of under 0.2 electron followed the gradient poorly.", "At Ni and Ag, a coarser mesh of k-points may change the gradient by up to a quarter, or by 0.04 × 10²¹ V/m² where it is small."]}, "run_times": {"this_property": ["Our DFT code, r²SCAN single point with electric field gradients (6 atoms, 4,160 k-points): 32 s on 16 vCPUs (Intel Xeon).", "Our DFT code, r²SCAN single point with electric field gradients (6 atoms, 1,980 k-points): 55 s on 4 vCPUs (Intel Xeon).", "Our DFT code, r²SCAN single point (6 atoms, 972 k-points): 46 s on 4 vCPUs (Intel Xeon).", "Together these used 15 vCPU-minutes."]}}